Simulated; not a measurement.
{"formula": "Ba3Sc2Ge4O14", "space_group": "C2", "property": "electric field gradients and quadrupole couplings", "method": {"name": "r²SCAN", "program": "dft", "known_error": "In our tests on 74 crystals, 83 quadrupole couplings of various elements lay typically 10% from the measured ones, and within 25% four times in five, though small ones can be far off."}, "notes": ["The gradients are for atoms at rest. Vzz is the tensor's principal value of largest size. A coupling is the size of eQVzz/h, for the isotope's tabulated quadrupole moment Q (Stone, IAEA, INDC(NDS)-0833, 2021). A site's number counts its element's sites in the structure's order.", "The remaining notes are on the crystal's structure and ground state.", "The gap in r²SCAN is typically 20 to 30% too narrow, by our tests."], "structure": {"cell": {"a": 15.1, "b": 8.331, "c": 5.438, "beta": 91.66}, "sites": [["Ba", "2a", 0, 0, 0], ["Ba", "4c", 0.209, 0.6665, 0.9862], ["Sc", "2a", 0, 0.4537, 0], ["Sc", "2b", 0, 0.6641, 0.5], ["Ge", "4c", 0.1258, 0.3338, 0.4705], ["Ge", "4c", 0.1683, 0.9588, 0.5112], ["O", "4c", 0.0612, 0.2683, 0.224], ["O", "4c", 0.0673, 0.6162, 0.199], ["O", "4c", 0.0881, 0.8417, 0.6478], ["O", "4c", 0.0917, 0.4733, 0.687], ["O", "4c", 0.1575, 0.156, 0.6421], ["O", "4c", 0.1746, 0.9543, 0.1981], ["O", "4c", 0.2288, 0.3985, 0.3406]], "relaxed_in": "r²SCAN", "starting_structure": "a guess, made by putting other elements into another crystal's structure, and relaxing or resizing it with learned potentials"}, "values": {"sites": {"Ba1": {"Vzz_1e21_V_per_m2": 4.53, "asymmetry": 0.77, "isotope": "137Ba", "quadrupole_coupling_size_MHz": 25.8, "highest_NQR_line_MHz": 14.1}, "Ba2": {"Vzz_1e21_V_per_m2": -10.9, "asymmetry": 0.54, "isotope": "137Ba", "quadrupole_coupling_size_MHz": 62.2, "highest_NQR_line_MHz": 32.6}, "Sc1": {"Vzz_1e21_V_per_m2": 6.96, "asymmetry": 0.33, "Vzz_axis": "at 82° to its shortest bond (to O)", "isotope": "45Sc", "quadrupole_coupling_size_MHz": 37.0, "highest_NQR_line_MHz": 7.84}, "Sc2": {"Vzz_1e21_V_per_m2": -8.68, "asymmetry": 0.01, "Vzz_axis": "towards a neighbouring O", "isotope": "45Sc", "quadrupole_coupling_size_MHz": 46.2, "highest_NQR_line_MHz": 9.9}, "Ge1": {"Vzz_1e21_V_per_m2": -11.2, "asymmetry": 0.55, "isotope": "73Ge", "quadrupole_coupling_size_MHz": 53.0, "highest_NQR_line_MHz": 8.61}, "Ge2": {"Vzz_1e21_V_per_m2": -9.71, "asymmetry": 0.65, "isotope": "73Ge", "quadrupole_coupling_size_MHz": 46.0, "highest_NQR_line_MHz": 7.4}, "O1": {"Vzz_1e21_V_per_m2": 10.4, "asymmetry": 0.11, "isotope": "17O", "quadrupole_coupling_size_MHz": 6.41, "highest_NQR_line_MHz": 1.92}, "O2": {"Vzz_1e21_V_per_m2": 1.28, "asymmetry": 0.67, "isotope": "17O", "quadrupole_coupling_size_MHz": 0.795, "highest_NQR_line_MHz": 0.222}, "O3": {"Vzz_1e21_V_per_m2": 9.1, "asymmetry": 0.11, "isotope": "17O", "quadrupole_coupling_size_MHz": 5.63, "highest_NQR_line_MHz": 1.69}, "O4": {"Vzz_1e21_V_per_m2": 10.0, "asymmetry": 0.2, "isotope": "17O", "quadrupole_coupling_size_MHz": 6.2, "highest_NQR_line_MHz": 1.84}, "O5": {"Vzz_1e21_V_per_m2": 10.2, "asymmetry": 0.58, "isotope": "17O", "quadrupole_coupling_size_MHz": 6.29, "highest_NQR_line_MHz": 1.78}, "O6": {"Vzz_1e21_V_per_m2": 10.4, "asymmetry": 0.11, "isotope": "17O", "quadrupole_coupling_size_MHz": 6.43, "highest_NQR_line_MHz": 1.92}, "O7": {"Vzz_1e21_V_per_m2": 10.5, "asymmetry": 0.53, "isotope": "17O", "quadrupole_coupling_size_MHz": 6.48, "highest_NQR_line_MHz": 1.85}}}, "ground_state": {"method": "r²SCAN", "program": "dft", "energy_above_hull_meV_per_atom": 1, "magnetic_order": "none"}, "run_times": {"this_property": ["r²SCAN single point with electric field gradients (23 atoms, 120 k-points): 19 s on 16 vCPUs (AMD EPYC)."]}}